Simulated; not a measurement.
{"formula": "LaAs2", "space_group": "P2_1/c", "property": "point defect", "of": {"defect": "Se on As's site", "site": ["As", "4e", 0.4649, 0.15, 0.6704]}, "method": {"name": "HSE06 supercell at one k-point, with the atoms held where r²SCAN+rVV10 left them after a search in PBEsol, and corrected for its size", "program": "VASP 6.6.1, with our DFT code for the band gap and the permittivities, our DFT code for the step to the valence-band top, and pydefect 0.10.1 for the correction", "known_error": "Twenty donors' levels were 0.13 eV from measured ones on average, but the eight deeper than 0.1 eV were 0.3 off and the worst 1.2. Any check of this hybrid's levels against measurement, here or in the notes, used r²SCAN's step from the supercell's highest filled level to the valence-band top. None was repeated with the hybrid's own step, which is used here. That step is calculated in our DFT code, and is taken to be the same in VASP."}, "notes": ["Charges from +1 to −1 were calculated, in a supercell of 48 atoms whose images lie 11.0 Å apart. There, at one mean-value k-point, away from Γ, VASP relaxed eleven defect structures with PBEsol, and then, with r²SCAN+rVV10, the best at each charge that the defect held. A relaxation stops, often at its first step in the second functional, once it is predicted to gain under 4 meV more in the first or 8 meV in the second, and that gain is counted. One that runs out of steps may have up to 50 meV left. The size correction (after Kumagai and Oba) uses a static permittivity of 19 to 27 by axis. Of two sites it is on the one that is lowest at a charge of +1, by 0.45 eV in PBEsol. Its other charges were started only there, and on another site its levels may differ.", "Only the nearest neighbours are listed, so longer bonds may be left out."], "caution": "Some of these results are doubtful; see the notes after them.", "structure": {"cell": {"a": 4.24, "b": 6.935, "c": 10.683, "beta": 106.6}, "sites": [["La", "4e", 0.0877, 0.1847, 0.361], ["As", "4e", 0.284, 0.6228, 0.4506], ["As", "4e", 0.4649, 0.15, 0.6704]], "relaxed_in": "r²SCAN+rVV10", "starting_structure": "a calculated one from the Materials Project"}, "values": {"host_band_gap_eV": 0.4, "stable_charges": [1, -1], "further_charges_may_be_stable": true, "transition_levels": [{"charges": "+1/-1", "above_valence_band_eV": 0.18, "below_conduction_band_eV": 0.22}]}, "ground_state": {"method": "r²SCAN+rVV10", "program": "our DFT code", "energy_above_hull_meV_per_atom": 0, "magnetic_order": "none"}, "notes_on_the_results": {"notes": ["VASP then ran HSE06 on three of the defect's structures and on the perfect cell, with the atoms held. Those are the states that were stable in r²SCAN or might become so, and the hybrid hasn't tested any other charge. The valence-band top is the perfect cell's highest level, moved by HSE06's own step from its k-point to the true top, and the gap of 0.4 eV is HSE06's by our DFT code. The step from the perfect cell's highest filled level to the valence-band top is 0.55 eV, by two HSE06 runs in our DFT code on r²SCAN+rVV10's structures: the perfect supercell at its one k-point, and the crystal's own cell on a k-mesh. Having only one k-point shifts that level, usually downwards through the exact exchange, and counting the step from it cancels that error.", "As the Fermi level rises through the gap, the defect's charge goes from +1 to −1. (+1/−1) lies 0.18 eV above the valence-band top and 0.22 eV below the conduction-band bottom. It takes more than one electron at once, but there the charge 0 lies 0.03 eV higher, so near that a negative U isn't shown.", "Counting from the valence-band top, the study from r²SCAN+rVV10's energies, in the same gap, has (+1/0) at 0.10 eV; (0/−1) at 0.13 eV.", "At a charge of +1, it has 1 As at 2.51 Å, where As had 1 As at 2.46 Å. At a charge of −1, it has 5 La at 3.03 to 3.20 Å and 4 As at 3.20 to 3.65 Å, where As had 4 As at 2.46 to 3.84 Å and 4 La at 3.06 to 3.24 Å, and lies 0.3 Å off the site.", "Much of the conduction-band bottom lies on La, whose 4f levels r²SCAN+rVV10 misplaces, so the defect's levels are less sure than usual.", "The remaining notes are on the crystal's structure and ground state.", "In r²SCAN+rVV10, a gap as narrow as this crystal's is often half the real one, or less."]}, "run_times": {"this_property": ["Our DFT code, r²SCAN single point, 2 runs (12 atoms): 11 s (36 k-points) and 24 s (126 k-points) on 4 vCPUs (AMD EPYC).", "Our DFT code, r²SCAN single point with band energies, 2 runs (12 atoms, 72 k-points): 12 s (bands at 47 k-points) and 20 s (bands at 157 k-points) on 16 vCPUs (AMD EPYC).", "Our DFT code, r²SCAN single point with band energies (12 atoms, 72 k-points, bands at 10 k-points): 15 s on 4 vCPUs (AMD EPYC).", "Our DFT code, HSE06 single point with band energies (12 atoms, 48 k-points, bands at 7 k-points): 5.4 min on 16 vCPUs (Intel Xeon).", "Our DFT code, r²SCAN single point with band energies (12 atoms, 72 k-points, bands at 4 k-points): 26 s on 4 vCPUs (Intel Xeon).", "Our DFT code, r²SCAN DFPT Γ-point phonons, permittivity and Born charges with their ground state (12 atoms, 72 k-points, further k-points of its own for the field's response): 2.4 min on 16 vCPUs (Intel Xeon).", "pydefect, finite-size charge corrections, 12 runs: 2 s each on 4 vCPUs (AMD EPYC), summing to 24 s.", "Our DFT code, HSE06 single point of the perfect supercell for the step to the valence-band top (48 atoms, 1 k-point): 14 s on 16 vCPUs (Intel Xeon).", "Our DFT code, HSE06 single point with band edges for the step to the valence-band top (12 atoms, 72 k-points): 28 s on 16 vCPUs (Intel Xeon).", "Its runs, timed or not, include those on the perfect crystal, and the semilocal search for the defect's structures."]}}